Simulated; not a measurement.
{"property": "core-level binding energies and their shifts (XPS)", "surface": "bare CoSi₂(111), ending in a Si–Co–Si trilayer", "species": "AlMe2Cl (chlorodimethylaluminium), adsorbed whole. Its Cl is bonded to 1 Si of the surface; its Al is bonded to 1 Co of the surface.", "structure_from": "r²SCAN+rVV10 in our DFT code relaxed it, after a search with a learned potential. It's the lowest structure found in which the adsorbate stays whole, but the search also met a lower product of a reaction. In that functional it lies at -1.40 eV from the clean slab and the free adsorbate.", "series": ["Core levels after adsorption of the methylaluminium chlorides on bare CoSi₂(111), ending in a Si–Co–Si trilayer, changing the number of Cl", "Core levels after adsorption of compounds of Al on bare CoSi₂(111), ending in a Si–Co–Si trilayer, changing the ligands", "Core levels after adsorption of AlMe2Cl on bare silicides and aluminides, changing the compound"], "slab": "The slab was cut from the bulk crystal, with 3 Si–Co–Si trilayers. The lowest is held at the bulk's places. Here its cell has 54 Si, 27 Co, Al, 2 C, 6 H and Cl in all, on 1.10 nm², which makes 0.91 of the added species per nm².", "definition": "A binding energy is the energy that takes one electron out of that atom's core shell, with the other electrons relaxed and the nuclei held, as in the main line of an X-ray photoelectron spectrum (XPS). It counts from the Fermi level. For a shift from a gas, the clean face's work function is added. A shift is this line less the other, so that a positive one is a higher binding energy. Its initial-state part is the change in the depth of the shell's Kohn–Sham level without a hole, and its final-state part is the rest, which is negative where the hole is better screened. Satellites, multiplets and vibrations are left out.", "method": "Plane-wave PAW DFT in VASP 6.6.1, in r²SCAN, RPBE and PBEsol, all on that one structure, with a cutoff of 450 eV, real-space projectors, Gaussian smearing of 0.15 eV, a shifted 3×3 mesh, and the Coulomb kernel cut off across the vacuum. The PAW files are Si_GW, Co, Al_GW, C, H and Cl_GW. Each energy is the difference of two self-consistent total energies, with and without the hole (ΔSCF). The hole is spherical and has no spin, and the rest of the core is frozen. The runs have no spin. The electron goes to the Fermi level. Our own classical correction, for a charge and its mirror image with the calculated dipole, takes out the repulsion of the hole's periodic images. Charges are Bader's, from critic2, and count the hole's own. They're only a rough guide to a shift, since a hole makes its atom's basin swell, and the border between two atoms of one element moves easily. So a species' gain of Bader electrons overstates what the hole draws from the slab, most of all where its atom is bonded to the surface. A bond here is a distance within about 0.4 Å of the sum of two covalent radii.", "scale": "The calculation gives only differences, so each functional is made to match one measured line of each element, which no shift depends on: Al 2p3/2 at 72.7 eV from the Fermi level in aluminium (as given by Preobrajenski et al., 2021); Cl 2p3/2 at 207.39 eV in HCl gas (as given by Beach, 1985); C 1s at 290.84 eV in CH4 gas (as given by Wang and Chong, 2025); Co 2p3/2 at 778.06 eV from the Fermi level in CoTe₂ (as given by Shelke et al., 2025); Si 2p3/2 at 107.1 eV in SiH4 gas (our estimate from the 107.3 eV that Ozaki et al., 2016 give for Si 2p, which we take for the doublet's centre).", "known_errors": "Our lab check was on faces of metals, clean and with atoms or small molecules. r²SCAN missed 19 measured shifts of the substrate's own top atoms by 0.07 eV on average, or 20% of their mean size (RPBE by 0.06 eV and PBEsol by 0.06 eV), and by 0.1 at most, and had the right sign in 15 of the 15 of 0.2 eV or more. It missed 34 binding energies by 0.20 eV on average, or 0.05% (RPBE by 0.26 eV and PBEsol by 0.27 eV), and by 0.7 at most. In a change of those from one species or surface to another it missed by 0.29 eV, or 23% of the changes' mean size. That met our own marks. It had no case like this one, with such a species on this sort of substrate, so these values' errors may be larger. The scale of Al and Co is set in a metallic crystal, and carries over to other materials less well. On such scales r²SCAN's binding energies of gases were off from measurements by -0.1 to +0.1 eV for Sn, -1.2 to -0.3 eV for Ti, -1.1 to -0.3 eV for Cr, +0.3 to +0.4 eV for Fe and +0.2 to +0.9 eV for Co (at most 0.3%), and no other element was tested. A distance between such a line and another element's has that error too, and shifts between like compounds should be surer. On the molecules by which we chose the PAW files, r²SCAN's shifts differed on average from those of all-electron PySCF, whose whole core relaxes, by 0.15 eV for Al (6%; 6 molecules; 0.09 eV in the final-state part alone), 0.09 eV for Cl (3%; 7 molecules; 0.03 eV in the final-state part alone), 0.05 eV for C (1%; 10 molecules; 0.03 eV in the final-state part alone), 0.04 eV for Co (5%; 2 molecules; 0.17 eV in the final-state part alone) and 0.18 eV for Si (7%; 6 molecules; 0.11 eV in the final-state part alone). In tests on Al, Cu or Ru, a line moved by 0.02 eV on average and 0.07 at most with the holes twice as far apart, at the same coverage (6 holes, in PBEsol); by 0.01 eV on average and 0.02 at most with a finer k-mesh (6 holes, in PBEsol); by 0.04 eV on average and 0.14 at most with a cutoff of 600 eV and exact projectors (6 holes, in r²SCAN). At the top of a tall species the holes' distance moved one by 0.11 eV. No thicker slab of a metal was tested. No shift of a surface species from a free molecule was checked against measurements, and such a one also has the error of the face's vacuum level. The lines are for this coverage, and include the field of the species in the other cells. In three PBEsol tests outside metals, a quarter of the coverage moved a line by 0.14 to 0.37 eV, or 14 to 27% of the species' change to the vacuum level. A line also depends on its structure: bonds 0.02 Å shorter moved one molecule's Hf 4f by 0.22 eV.", "substrate": {"about": "Its own lines are of a hole in a supercell of 81 atoms of the bulk crystal, at the slab's calculated lattice. The scales' crystals have lattices of their own, so even a pure metal's line can differ a little from the one that sets its scale.", "binding_energy_eV": {"Co 2p3/2": {"r²SCAN": 778.54, "RPBE": 778.61, "PBEsol": 778.59}, "Si 2p3/2": {"r²SCAN": 99.39, "RPBE": 99.5, "PBEsol": 99.58}}, "clean_face's_work_function_eV": {"r²SCAN": 5.29, "RPBE": 5.06, "PBEsol": 5.2}, "work_function_with_the_species_in_r²SCAN_eV": 5.16}, "lines": [{"line": "Al 2p3/2", "atom": "Al1", "which_is": "Al in AlMe2Cl, bonded to 2 C and Cl, and to Co of the surface", "atoms_like_it_with_itself": 1, "bond_lengths_ang": {"C": [1.98, 1.98], "Cl": [2.44], "surface Co": [2.56]}, "height_over_the_clean_face's_outermost_heavy_atom_ang": 2.0, "binding_energy_eV": {"r²SCAN": 72.47, "RPBE": 72.53, "PBEsol": 72.5}, "shifts": [{"from": "free AlMe2Cl's Al bonded to 2 C and Cl", "eV": {"r²SCAN": -2.69, "RPBE": -2.75, "PBEsol": -2.67}, "initial-state_part_in_r²SCAN_eV": 0.05, "final-state_part_in_r²SCAN_eV": -2.74}], "in_r²SCAN": {"bader_charge_without_and_with_the_hole_e": [2.17, 1.64], "species'_gain_of_bader_electrons_with_the_hole": 1.12, "correction_for_the_hole's_images_already_included_eV": -0.04}}, {"line": "Cl 2p3/2", "atom": "Cl2", "which_is": "Cl in AlMe2Cl, bonded to Al, and to Si of the surface", "atoms_like_it_with_itself": 1, "bond_lengths_ang": {"Al": [2.44], "surface Si": [2.21]}, "height_over_the_clean_face's_outermost_heavy_atom_ang": 2.2, "binding_energy_eV": {"r²SCAN": 198.86, "RPBE": 198.88, "PBEsol": 198.91}, "shifts": [{"from": "free AlMe2Cl's Cl bonded to Al", "eV": {"r²SCAN": -1.2, "RPBE": -1.35, "PBEsol": -1.26}, "initial-state_part_in_r²SCAN_eV": 1.75, "final-state_part_in_r²SCAN_eV": -2.95}], "in_r²SCAN": {"bader_charge_without_and_with_the_hole_e": [-0.79, -0.12], "species'_gain_of_bader_electrons_with_the_hole": 0.41, "correction_for_the_hole's_images_already_included_eV": -0.02}}, {"line": "C 1s", "atom": "C3", "which_is": "C in AlMe2Cl, bonded to 3 H and Al", "atoms_like_it_with_itself": 2, "bond_lengths_ang": {"H": [1.09, 1.09, 1.1], "Al": [1.98]}, "height_over_the_clean_face's_outermost_heavy_atom_ang": 3.0, "binding_energy_eV": {"r²SCAN": 282.51, "RPBE": 282.65, "PBEsol": 282.7}, "shifts": [{"from": "free AlMe2Cl's C bonded to 3 H and Al", "eV": {"r²SCAN": -2.11, "RPBE": -2.18, "PBEsol": -2.1}, "initial-state_part_in_r²SCAN_eV": 0.06, "final-state_part_in_r²SCAN_eV": -2.17}], "in_r²SCAN": {"bader_charge_without_and_with_the_hole_e": [-0.72, -1.37], "species'_gain_of_bader_electrons_with_the_hole": 0.4, "correction_for_the_hole's_images_already_included_eV": -0.13}}, {"line": "Co 2p3/2", "atom": "Co4", "which_is": "surface Co bonded to 7 Si, and to Al of the species", "atoms_like_it_with_itself": 1, "bond_lengths_ang": {"Si": "2.24 to 2.35", "species Al": [2.56]}, "height_over_the_clean_face's_outermost_heavy_atom_ang": -0.6, "binding_energy_eV": {"r²SCAN": 778.55, "RPBE": 778.59, "PBEsol": 778.58}, "shifts": [{"from": "the substrate's own line", "eV": {"r²SCAN": 0.01, "RPBE": -0.01, "PBEsol": -0.01}, "initial-state_part_in_r²SCAN_eV": 0.08, "final-state_part_in_r²SCAN_eV": -0.07}], "in_r²SCAN": {"bader_charge_without_and_with_the_hole_e": [-1.5, -1.15], "correction_for_the_hole's_images_already_included_eV": 0.0}}, {"line": "Si 2p3/2", "atom": "Si5", "which_is": "surface Si bonded to 3 Co and 3 Si, and to Cl of the species", "atoms_like_it_with_itself": 1, "bond_lengths_ang": {"Co": [2.25, 2.29, 2.29], "Si": [2.58, 2.59, 2.59], "species Cl": [2.21]}, "height_over_the_clean_face's_outermost_heavy_atom_ang": 0.0, "binding_energy_eV": {"r²SCAN": 99.62, "RPBE": 99.69, "PBEsol": 99.78}, "shifts": [{"from": "the substrate's own line", "eV": {"r²SCAN": 0.23, "RPBE": 0.2, "PBEsol": 0.21}, "initial-state_part_in_r²SCAN_eV": 0.28, "final-state_part_in_r²SCAN_eV": -0.05}], "in_r²SCAN": {"bader_charge_without_and_with_the_hole_e": [0.87, -0.06], "correction_for_the_hole's_images_already_included_eV": 0.0}}], "agreement_of_the_functionals": {"shifts_whose_sign_they_agree_on": 4, "shifts_whose_sign_they_disagree_on": 0, "other_shifts_within_0.1_eV_of_zero_in_one_or_more": 1, "their_mean_span": "0.07 eV, or 6% of the shifts' mean size"}, "clean_face's_top_atoms'_binding_energies_in_r²SCAN_eV": ["Si bonded to 3 Co and 3 Si, 0.0 Å deep: 98.54", "Co bonded to 7 Si, 0.7 Å deep: 778.24", "Si bonded to 4 Co and 3 Si, 1.4 Å deep: 99.23", "Si bonded to 4 Co, 2.9 Å deep: 99.33"], "structure": {"about": "In Å, with z along the outward normal. The atoms with lines are numbered, and the rest of the species and the slab's nearest atoms follow.", "cell_ang": [[11.259, 0.0, 0.0], [-5.629, 9.75, 0.0], [0.0, 0.0, 22.0]], "atoms": ["Al1 0.00 0.00 0.00", "Cl2 -2.06 -1.28 0.19", "C3 1.23 -1.14 1.04", "Co4 0.00 -0.04 -2.56", "Si5 -1.89 -1.14 -2.02", "C -0.55 1.61 1.00", "H -1.47 2.09 0.65", "H 0.22 2.38 1.05", "H -0.73 1.27 2.03", "H 0.85 -1.12 2.07", "H 2.25 -0.75 1.06", "H 1.28 -2.19 0.73", "Si 1.87 -1.12 -1.99", "Si 0.00 2.12 -1.99", "Co -1.88 -3.31 -2.75", "Co -3.76 -0.04 -2.74", "Si 0.02 -2.20 -3.41", "Si -1.86 1.05 -3.41", "Si 1.87 1.03 -3.44", "Si -0.01 -0.05 -4.91", "Si -3.77 -2.22 -3.41", "Co -1.87 3.21 -2.63", "Si -3.76 2.13 -2.03", "Co 1.88 -3.29 -2.63"]}, "run_times": ["the ground state of a slab in VASP, in PBEsol and then RPBE and then r²SCAN (91 atoms): 1,360 s on 16 vCPUs (AMD EPYC).", "a core hole of a slab in VASP, in PBEsol and then RPBE and then r²SCAN, 5 runs (91 atoms): 1,331 to 1,940 s each on 16 vCPUs (AMD EPYC)."]}